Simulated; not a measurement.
{"formula": "MoC", "space_group": "P6_3/mmc", "property": "the elastic constants, and the bulk, shear and Young's moduli", "method": {"name": "small strains, starting from the crystal as relaxed in r²SCAN+D4", "program": "our DFT code", "run_in": "r²SCAN+D4", "as_run": ["Our DFT code strained the relaxed crystal, in r²SCAN+D4."], "in_general": "The cell is strained slightly along each independent direction, its atoms are relaxed, and the elastic constants are read from the stresses, in the ground state's own method and magnetic order. The moduli are Hill's means for a dense polycrystal at 0 K. They say how a perfect crystal gives at first, and nothing of when it yields or breaks. Our DFT code, VASP or ABINIT gives the forces and stresses, and our own scripts fit the constants to them. Outside our DFT code they also relax the atoms, and they correct VASP's stress for its cutoff."}, "notes": ["Our DFT code strained the relaxed crystal, in r²SCAN+D4."], "values": {"bulk_modulus_in_GPa": 354, "shear_modulus_in_GPa": 142, "Young's_modulus_in_GPa": 376}, "structure": {"cell": {"a": 3.009, "c": 10.591}, "sites": [["Mo", "4f", "1/3", "2/3", 0.6198], ["C", "2a", 0, 0, 0], ["C", "2c", "1/3", "2/3", 0.25]], "relaxed_in": "r²SCAN+D4", "starting_structure": "a calculated one from the Materials Project"}, "notes_on_the_results": {"notes": ["Elastic constants in GPa (atoms relaxed under strains of about 2%, x along a and y in the plane of a and b): C₁₁ = 546, C₁₂ = 164, C₁₃ = 324, C₃₃ = 501, C₄₄ = 157.", "A polycrystal, by Hill's mean: bulk modulus 354 GPa, shear modulus 142 GPa, Young's modulus 376 GPa, Poisson's ratio 0.32.", "A scan of these strained cells with the program dftd4 found no sharp step in D4."]}, "run_times": {"this_calculation": ["Our DFT code, r²SCAN+D4 relaxation in a fixed cell for the elastic constants, 5 runs (8 atoms, 3,388 k-points): from 7 s (2 steps) to 2.7 min (6 steps) on 16 vCPUs, summing to 5.1 min.", "dftd4, D4 dispersion coefficients under strain (8 atoms): 1 s on 4 vCPUs (AMD EPYC).", "Together these used 81 vCPU-minutes."]}}